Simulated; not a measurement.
{"formula": "Rb2HgU3Se8", "space_group": "P1", "property": "orbital make-up of the electronic states", "method": {"name": "r²SCAN+rVV10, with Löwdin's projections of the states", "program": "our DFT code", "known_error": "In our tests on 61 crystals, our DFT code and VASP agreed within 0.05 eV on a centre and 1 point on a share nine times in ten, but another choice of orbitals often changes a share by 10 to 60% of itself, and typically moves a centre by 0.1 eV, or by 0.3 for an early metal's d and 0.7 for a metal's p."}, "notes": ["Our DFT code projects the states on free atoms' orbitals, made orthogonal by Löwdin's method, and our own script averages over energy, so counts and shares are approximate.", "A shell's centre is the mean energy of the middle 80% of its filled states, over all its element's atoms, and its marks are the means around their 10% and 90% points. Its count includes its share of the bonds, so a formally empty shell has one too.", "Energies are from the valence-band top, and states are counted down to −12 eV, or −17 for Rb 4p, Hg 5d, U 6d and Se 4p. A shell may have gaps between its marks, so its centre is a mean and needn't be a level. Weight in a distant band can pull a mark far out, and the centre too.", "In reality the 5f states of U are much changed by spin–orbit coupling and by correlation, which are left out, so their figures are only a rough guide.", "The shares of the highest filled and the lowest empty state are means over any states that are degenerate with them. Those within 0.3 eV can differ, since a flatter band nearby can outweigh that state.", "The rest of the states lies in shells that aren't named, such as most elements' outer s, or in no orbital, as between the atoms. Most metals' empty p shells aren't projected on, so their neighbours' counts and shares take in part of that weight.", "The d shell of U is wide enough to take in part of the neighbours' states, so its weight in the filled states can be too high.", "These states are calculated without spin–orbit coupling, which would split Hg 5d, Rb 4p and Se 4p, and could mix or swap the make-up of the band edges.", "The remaining notes are on the crystal's structure and ground state.", "A partly filled 5f shell has several states in r²SCAN, and a calculation can end in one that is up to 0.1 eV per atom above the lowest, with another gap and another ranking of the magnetic orders. An order of the 5f electrons can distort a crystal far more here than it really does: in our tests it strained a cubic one by 3.5%.", "The ground state's moments on uranium are the spins alone, without the orbital moments that spin–orbit coupling brings. The real moments on uranium, and their order, may be quite different, or they may vanish.", "r²SCAN puts the filled 5f levels of uranium too high and the empty ones too low, so the real gap may be much wider than r²SCAN's.", "The ground state's two gaps alone don't show whether spin–orbit coupling has inverted the bands.", "r²SCAN+rVV10 can choose the wrong magnetic order, or give one to a crystal that really has none."], "caution": "The crystal's structure or ground state is in some doubt; see the notes after the results.", "structure": {"cell": {"a": 8.212, "b": 8.329, "c": 8.535, "alpha": 73.81, "beta": 89.4, "gamma": 60.78}, "sites": [["Rb", "1a", 0, 0, 0], ["Rb", "1a", 0.3425, 0.3253, 0.0235], ["Hg", "1a", 0.5032, 0.8968, 0.9406], ["U", "1a", 0.4337, 0.6368, 0.4935], ["U", "1a", 0.9279, 0.1399, 0.4908], ["U", "1a", 0.9321, 0.6352, 0.4938], ["Se", "1a", 0.1141, 0.2505, 0.6672], ["Se", "1a", 0.1245, 0.7412, 0.6873], ["Se", "1a", 0.2156, 0.5652, 0.3067], ["Se", "1a", 0.2242, 0.0308, 0.3169], ["Se", "1a", 0.6353, 0.2434, 0.6714], ["Se", "1a", 0.6575, 0.6949, 0.6835], ["Se", "1a", 0.7405, 0.5354, 0.3021], ["Se", "1a", 0.7464, 0.0223, 0.3171]], "relaxed_in": "r²SCAN+rVV10", "starting_structure": "a calculated one from the Alexandria database"}, "values": {"filled_shells": {"Rb 4p": {"electrons_per_atom": 6.0, "centre_eV": -11.01, "lower_mark_eV": -11.3, "upper_mark_eV": -10.8}, "Hg 5d": {"electrons_per_atom": 10.0, "centre_eV": -5.57, "lower_mark_eV": -5.7, "upper_mark_eV": -5.5}, "U 6d": {"electrons_per_atom": 2.5, "centre_eV": null, "lower_mark_eV": null, "upper_mark_eV": -1.7}, "U 5f": {"electrons_per_atom": 2.8, "centre_eV": -1.07, "lower_mark_eV": -2.2, "upper_mark_eV": -0.2}, "Se 4p": {"electrons_per_atom": 4.4, "centre_eV": -2.23, "lower_mark_eV": -3.5, "upper_mark_eV": -1.0}}, "shares_within_0.3_eV_of_the_valence_band_top_percent": {"U 5f": 87, "Se 4p": 7, "U 6d": 3, "the rest": 4}, "shares_within_0.3_eV_of_the_conduction_band_bottom_percent": {"U 5f": 80, "Se 4p": 10, "U 6d": 7, "the rest": 3}, "shares_of_the_highest_filled_state_percent": {"U 5f": 82, "Se 4p": 9, "U 6d": 5, "the rest": 3}, "shares_of_the_lowest_empty_state_percent": {"U 5f": 82, "Se 4p": 8, "U 6d": 7, "the rest": 3}, "other_spins_edge_below_the_valence_band_top_eV": 0.47, "other_spins_edge_above_the_conduction_band_bottom_eV": 0.26, "top_and_bottom_have_opposite_spins": false}, "ground_state": {"method": "r²SCAN+rVV10", "program": "our DFT code", "energy_above_hull_meV_per_atom": 116, "magnetic_order": "ferrimagnetic", "kind_of_order_is_decided_in_this_method": false}, "notes_on_the_results": {"notes": ["Part of U 6d lies far down, among the s bands, which pull its lower mark down to −12.4 eV, and can pull its centre too, which comes out at −4.08 eV, so neither is given as a value.", "The highest energy at which Rb 4p holds most of the states is −10.70 eV, and the next band begins 5.00 eV above that.", "The remaining notes are on the crystal's structure and ground state.", "The crystal's relaxation began in space group R3m with 14 atoms in the primitive cell, and didn't keep that symmetry.", "The magnetic order is undecided, since the lowest states are too close to rank with confidence."]}, "run_times": {"this_property": ["Our DFT code, r²SCAN+rVV10 single point with density of states (28 atoms, 48 k-points, 240-point k-mesh for the density of states, spin-polarised): 44 min on 16 vCPUs (Intel Xeon)."]}}